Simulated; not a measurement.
{"series": "Responses to fields and strains: ZrO2 with 4 Gd on cation sites and 2 anion vacancies, in a cell of 32 formula units, as a (001) film", "what_changes": "the strain", "about": "These values are gathered from the members' own records, and the series may have further members that aren't given here. A pair of members is compared in the methods that have both. The methods disagree on it if two put it in opposite orders, each by more than any stated margin, and it's otherwise too close to tell if one is within that margin. Signs are counted likewise. A percentage is null where the mean size is within the margin. Agreement between methods doesn't show that they're right.", "quantities": [{"quantity": "the polar phase's static permittivity normal to the film", "methods_and_checks": ["DFT, for one domain at 0 K, from structures that the learned potential PET-MAD proposed. Each functional has its own relaxations. Against measurements, the static permittivity of stress-free cells in r²SCAN+rVV10 had errors of −31 to +145% (8 values) in HfO2 and its alloys and −11 to +27% (6 values) in ZrO2 and its alloys."], "members": [{"member": "-2%", "note": "No value in r²SCAN+rVV10. It relaxed to a structure nearer to the tetragonal phase."}, {"member": "0%", "note": "Its own record lists a doubt. Of two searches for the stress-free polar phase, before any neutral vacancy was added, the less distorted cell was kept, which lay 16% of the way to another phase or variant. The other, at 45%, was 22 meV per formula unit lower in r²SCAN+rVV10.", "r²SCAN+rVV10": 32.7, "r²SCAN": 32.0, "PBEsol": 33.0, "LDA": 47.1}, {"member": "2%", "note": "Its own record lists a doubt. Of two searches for the stress-free polar phase, before any neutral vacancy was added, the less distorted cell was kept, which lay 16% of the way to another phase or variant. The other, at 45%, was 22 meV per formula unit lower in r²SCAN+rVV10.", "r²SCAN+rVV10": 31.4, "r²SCAN": 32.9, "PBEsol": 31.8, "LDA": 30.3}], "agreement": {"margin": 0.3, "all methods": {"on_each_member's_sign": {"agree": 2, "disagree": 0}, "on_each_pair's_order": {"agree": 0, "disagree": 1}}, "r²SCAN against r²SCAN+rVV10": {"on_each_member's_sign": {"agree": 2, "disagree": 0}, "on_each_pair's_order": {"agree": 0, "disagree": 1}, "mean_difference": 0.4, "mean_absolute_difference_as_percent_of_the_mean_size": 3.4, "mean_absolute_difference_in_changes_between_members_as_percent_of_their_mean_size": 169.2}, "PBEsol against r²SCAN+rVV10": {"on_each_member's_sign": {"agree": 2, "disagree": 0}, "on_each_pair's_order": {"agree": 1, "disagree": 0}, "mean_difference": 0.35, "mean_absolute_difference_as_percent_of_the_mean_size": 1.1, "mean_absolute_difference_in_changes_between_members_as_percent_of_their_mean_size": 7.7}, "LDA against r²SCAN+rVV10": {"on_each_member's_sign": {"agree": 2, "disagree": 0}, "on_each_pair's_order": {"agree": 1, "disagree": 0}, "mean_difference": 6.65, "mean_absolute_difference_as_percent_of_the_mean_size": 24.2, "mean_absolute_difference_in_changes_between_members_as_percent_of_their_mean_size": 1192.3}}}, {"quantity": "the polar phase's e33, in C/m²", "methods_and_checks": ["DFT, for one domain at 0 K, from structures that the learned potential PET-MAD proposed. Each functional has its own relaxations. Signs are for an axis along the polarisation, as counted from the fluorite structure. This quantity wasn't checked against measurements in HfO2 or ZrO2."], "members": [{"member": "-2%", "note": "No value in r²SCAN+rVV10. It relaxed to a structure nearer to the tetragonal phase."}, {"member": "0%", "note": "Its own record lists a doubt. Of two searches for the stress-free polar phase, before any neutral vacancy was added, the less distorted cell was kept, which lay 16% of the way to another phase or variant. The other, at 45%, was 22 meV per formula unit lower in r²SCAN+rVV10.", "r²SCAN": -0.9, "PBEsol": -1.02, "LDA": -0.77}, {"member": "2%", "note": "Its own record lists a doubt. Of two searches for the stress-free polar phase, before any neutral vacancy was added, the less distorted cell was kept, which lay 16% of the way to another phase or variant. The other, at 45%, was 22 meV per formula unit lower in r²SCAN+rVV10.", "r²SCAN": -1.76, "PBEsol": -1.75, "LDA": -1.86}]}, {"quantity": "the polar phase's d33 with its plane clamped, in pm/V", "methods_and_checks": ["DFT, for one domain at 0 K, from structures that the learned potential PET-MAD proposed. Each functional has its own relaxations. Signs are for an axis along the polarisation, as counted from the fluorite structure. This quantity wasn't checked against measurements in HfO2 or ZrO2."], "members": [{"member": "-2%", "note": "No value in r²SCAN+rVV10. It relaxed to a structure nearer to the tetragonal phase."}, {"member": "0%", "note": "Its own record lists a doubt. Of two searches for the stress-free polar phase, before any neutral vacancy was added, the less distorted cell was kept, which lay 16% of the way to another phase or variant. The other, at 45%, was 22 meV per formula unit lower in r²SCAN+rVV10.", "r²SCAN": -2.45, "PBEsol": -2.86, "LDA": -2.06}, {"member": "2%", "note": "Its own record lists a doubt. Of two searches for the stress-free polar phase, before any neutral vacancy was added, the less distorted cell was kept, which lay 16% of the way to another phase or variant. The other, at 45%, was 22 meV per formula unit lower in r²SCAN+rVV10.", "r²SCAN": -5.45, "PBEsol": -5.49, "LDA": -5.56}]}, {"quantity": "the monoclinic phase's static permittivity normal to the film, with its long axis (when stress-free) along the film's normal and its twofold axis in the film's plane", "methods_and_checks": ["DFT, for one domain at 0 K, from structures that the learned potential PET-MAD proposed. Each functional has its own relaxations. Against measurements, the static permittivity of stress-free cells in r²SCAN+rVV10 had errors of −31 to +145% (8 values) in HfO2 and its alloys and −11 to +27% (6 values) in ZrO2 and its alloys."], "members": [{"member": "-2%", "r²SCAN+rVV10": 16.6, "r²SCAN": 16.9, "PBEsol": 17.2, "LDA": 16.3}, {"member": "0%", "r²SCAN+rVV10": 16.8, "r²SCAN": 17.3, "PBEsol": 17.5, "LDA": 16.4}], "agreement": {"margin": 0.2, "all methods": {"on_each_member's_sign": {"agree": 2, "disagree": 0}, "on_each_pair's_order": {"agree": 0, "disagree": 0, "too_close_to_tell": 1}}, "r²SCAN against r²SCAN+rVV10": {"on_each_member's_sign": {"agree": 2, "disagree": 0}, "on_each_pair's_order": {"agree": 0, "disagree": 0, "too_close_to_tell": 1}, "mean_difference": 0.4, "mean_absolute_difference_as_percent_of_the_mean_size": 2.4, "mean_absolute_difference_in_changes_between_members_as_percent_of_their_mean_size": null}, "PBEsol against r²SCAN+rVV10": {"on_each_member's_sign": {"agree": 2, "disagree": 0}, "on_each_pair's_order": {"agree": 0, "disagree": 0, "too_close_to_tell": 1}, "mean_difference": 0.65, "mean_absolute_difference_as_percent_of_the_mean_size": 3.9, "mean_absolute_difference_in_changes_between_members_as_percent_of_their_mean_size": null}, "LDA against r²SCAN+rVV10": {"on_each_member's_sign": {"agree": 2, "disagree": 0}, "on_each_pair's_order": {"agree": 0, "disagree": 0, "too_close_to_tell": 1}, "mean_difference": -0.35, "mean_absolute_difference_as_percent_of_the_mean_size": 2.1, "mean_absolute_difference_in_changes_between_members_as_percent_of_their_mean_size": null}}}, {"quantity": "the tetragonal phase's static permittivity normal to the film, with its fourfold axis in the film's plane", "methods_and_checks": ["DFT, for one domain at 0 K, from structures that the learned potential PET-MAD proposed. Each functional has its own relaxations. Against measurements, the static permittivity of stress-free cells in r²SCAN+rVV10 had errors of −31 to +145% (8 values) in HfO2 and its alloys and −11 to +27% (6 values) in ZrO2 and its alloys."], "members": [{"member": "0%", "note": "In r²SCAN+rVV10, r²SCAN and PBEsol the tetragonal cell has distorted with the cell's own period, and only 19 to 43% of the Hf and Zr that could have eight bonds keep them. That can halve its permittivity. The other methods are in a less distorted form.", "r²SCAN": 36.9, "PBEsol": 37.2, "LDA": 35.7}, {"member": "2%", "note": "In every method the tetragonal cell has distorted with the cell's own period, and only 0 to 19% of the Hf and Zr that could have eight bonds keep them. That can halve its permittivity.", "r²SCAN+rVV10": 29.5, "r²SCAN": 22.5, "PBEsol": 22.4, "LDA": 29.1}]}]}